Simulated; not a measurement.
{"formula": "PdAu3Zn6", "space_group": "P2_1/m", "property": "Bader charges", "method": {"name": "r²SCAN, with Bader's analysis of the density", "program": "our DFT code", "known_error": "In our tests on over 100 crystals, our DFT code's and VASP's mean charges of an element differed by 0.01 e in the median, and by about 0.3 e at most, in perchlorates, where our DFT code's match a calculation with all the electrons."}, "notes": ["Sites are numbered by element in the order of the structure's list, and are given only where an element's atoms differ by 0.05 e or more.", "A Bader charge is not an oxidation state: in a salt it's usually smaller, and in an alloy it also counts how the atoms share the space.", "Our own script averages the atoms' charges, and gives any maximum of the density on a bond between two like atoms of a non-metal or metalloid to those atoms.", "Electrons between the atoms, as in an electride, count as an atom's unless the density has a maximum there.", "The values leave out spin–orbit coupling."], "values": {"mean_charges_e": {"Pd": -0.49, "Au": -0.71, "Zn": 0.44}, "charges_of_unlike_sites_e": {"Au1": -0.68, "Au2": -0.84, "Au3": -0.61, "Zn1": 0.52, "Zn2": 0.39, "Zn3": 0.44, "Zn4": 0.32, "Zn5": 0.48, "Zn6": 0.47}, "mean_basin_volumes_Å3": {"Pd": 16.9, "Au": 20.2, "Zn": 12.1}}, "structure": {"cell": {"a": 7.434, "b": 4.47, "c": 9.71, "beta": 111.36}, "sites": [["Pd", "2e", 0.1201, 0.25, 0.0762], ["Au", "2e", 0.3338, 0.25, 0.8758], ["Au", "2e", 0.7046, 0.25, 0.4804], ["Au", "2e", 0.9161, 0.25, 0.2755], ["Zn", "2e", 0.1103, 0.25, 0.5723], ["Zn", "2e", 0.304, 0.25, 0.364], ["Zn", "2e", 0.5002, 0.25, 0.1767], ["Zn", "2e", 0.5048, 0.25, 0.6678], ["Zn", "2e", 0.7274, 0.25, 0.9756], ["Zn", "2e", 0.9192, 0.25, 0.7864]], "relaxed_in": "r²SCAN", "starting_structure": "a calculated one from the Alexandria database"}, "ground_state": {"method": "r²SCAN", "program": "our DFT code", "energy_above_hull_meV_per_atom": 29, "magnetic_order": "none"}, "run_times": {"this_property": ["Our DFT code, r²SCAN single point with Bader charges (20 atoms, 320 k-points): 53 s on 16 vCPUs (Intel Xeon)."]}}